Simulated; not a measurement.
{"formula": "Nb2O2(SO4)3", "space_group": "Pna2_1", "property": "point defect", "of": {"defect": "Cl on O's site", "site": ["O", "4a", 0.1234, 0.6497, 0.2348]}, "method": {"name": "HSE06 supercell at one k-point, with the atoms held where r²SCAN left them after a search in PBEsol, and corrected for its size", "program": "VASP 6.6.1, with our DFT code for the band gap and the permittivities, and pydefect 0.10.1 for the correction"}, "notes": ["Charges from +1 to −1 were calculated, in a supercell of 76 atoms whose images lie 8.7 Å apart. There, at one mean-value k-point, away from Γ, VASP relaxed eleven defect structures with PBEsol, and then, with r²SCAN, the best at each charge that the defect held. A relaxation stops, often at its first step in the second functional, once it is predicted to gain under 4 meV more in the first or 8 meV in the second, and that gain is counted. One that runs out of steps may have up to 50 meV left. The size correction (after Kumagai and Oba) uses a static permittivity of 5.2 to 10.8 by axis. Of three sites it is on the one that is lowest at a charge of +1, by 1.64 and 2.10 eV in PBEsol. Its other charges were started only there, and on another site its levels may differ. Of the 14 sites that O has, only three were calculated.", "Only the nearest neighbours are listed, so longer bonds may be left out.", "In such a compound of Nb, HSE06's gap may be too wide as well as too narrow, and the levels' depths err with it.", "The remaining notes are on the crystal's structure and ground state.", "In a wide-gap oxide of Ti, V, Nb, Ta, Mo or W, the gap in r²SCAN is typically 0 to 15% below the measured edge of absorption, by our tests."], "caution": "Some of these results are doubtful; see the notes after them.", "values": {"host_band_gap_eV": 4.75, "stable_charges": [1, 0], "further_charges_may_be_stable": true, "transition_levels": [{"charges": "+1/0", "above_valence_band_eV": 3.23, "below_conduction_band_eV": 1.52}]}, "structure": {"cell": {"a": 9.964, "b": 11.889, "c": 8.686}, "sites": [["Nb", "4a", 0.0646, 0.1242, 0], ["Nb", "4a", 0.1193, 0.6205, 0.0459], ["S", "4a", 0.0542, 0.1392, 0.4323], ["S", "4a", 0.1675, 0.496, 0.6546], ["S", "4a", 0.2413, 0.3562, 0.1101], ["O", "4a", 0.0074, 0.0389, 0.5185], ["O", "4a", 0.0386, 0.7667, 0.9661], ["O", "4a", 0.0533, 0.4615, 0.5463], ["O", "4a", 0.0581, 0.1161, 0.2694], ["O", "4a", 0.0691, 0.1312, 0.8069], ["O", "4a", 0.1141, 0.5739, 0.7689], ["O", "4a", 0.1234, 0.6497, 0.2348], ["O", "4a", 0.1282, 0.8218, 0.5386], ["O", "4a", 0.137, 0.281, 0.0421], ["O", "4a", 0.1869, 0.1733, 0.4917], ["O", "4a", 0.2121, 0.4693, 0.0445], ["O", "4a", 0.2368, 0.3996, 0.7109], ["O", "4a", 0.2425, 0.3546, 0.2736], ["O", "4a", 0.2459, 0.0627, 0.0427]], "relaxed_in": "r²SCAN", "starting_structure": "a measured one from the Crystallography Open Database"}, "ground_state": {"method": "r²SCAN", "program": "our DFT code", "energy_above_hull_meV_per_atom": 0, "magnetic_order": "none"}, "notes_on_the_results": {"notes": ["VASP then ran HSE06 on two of the defect's structures and on the perfect cell, with the atoms held. Those are the states that were stable in r²SCAN or might become so, and the hybrid hasn't tested any other charge. The valence-band top is the perfect cell's highest level, moved by r²SCAN's step from its k-point to the true top, and the gap of 4.7 eV is HSE06's by our DFT code.", "As the Fermi level rises through the gap, the defect's charge goes from +1 to 0. (+1/0) lies 3.23 eV above the valence-band top and 1.52 eV below the conduction-band bottom. No negative state was found to be stable in the gap.", "Counting from the valence-band top, the study from r²SCAN's energies, in the same gap, has (+1/0) at 3.47 eV.", "At a charge of +1, it has 1 Nb at 2.25 Å, where O had 1 Nb at 1.68 Å. At a charge of 0, with one unpaired electron and 91% of the atoms' spin on one Nb, it has 1 Nb at 2.29 Å, where O had 1 Nb at 1.68 Å, and lies 0.3 Å off the site.", "At a charge of 0, HSE06 leaves a force of 0.7 eV/Å, net of any in the perfect cell, on an atom, so that state might gain up to some tenths of an eV by relaxing.", "At a charge of −1 the extra electrons spread widely from each of the search's usual starting structures that settled in PBEsol, whose conduction band lies too low. So three distorted starting structures were relaxed again at a k-point where that band lies 0.09 eV higher. None gave a settled structure with those electrons localised in the gap. A DX centre isn't ruled out."], "on_the_method": {"known_error": "Twenty donors' levels were 0.13 eV from measured ones on average, but the eight deeper than 0.1 eV were 0.3 off and the worst 1.2."}}, "run_times": {"this_property": ["Our DFT code, r²SCAN single point (76 atoms, 12 k-points): 90 s on 4 vCPUs (Intel Xeon Platinum 8124M).", "Our DFT code, HSE06 single point with band energies (76 atoms, 4 k-points, bands at 3 k-points): 6.2 min on 32 vCPUs (Intel Xeon).", "Our DFT code, r²SCAN single point with band energies (76 atoms, 24 k-points, bands at 4 k-points): 94 s on 4 vCPUs (Intel Xeon 6975P-C).", "Our DFT code, r²SCAN DFPT Γ-point phonons, permittivity and Born charges with their ground state (76 atoms, 12 k-points, further k-points of its own for the field's response): 11 min on 16 vCPUs (Intel Xeon 6975P-C).", "pydefect, finite-size charge corrections, 12 runs: 2 to 4 s each on 4 vCPUs, summing to 30 s.", "Its runs, timed or not, include those on the perfect crystal, and the semilocal search for the defect's structures."]}}